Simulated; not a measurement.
{"material": "amorphous Hf₀.₆Zn₀.₄O₀.₉₇N₀.₄₂ on Si", "family": "amorphous insulators on silicon, germanium and other cubic channels", "design": {"channel": "Si", "host": "Hf", "guest": "Zn", "share": 0.4, "nitrogen": 0.3}, "what": "one periodic stack of amorphous Hf₀.₆Zn₀.₄O₀.₉₇N₀.₄₂ and Si(001), with two interfaces", "formula": "Hf32Zn21N26O62Si88", "method": "A stack is periodic, with two abrupt interfaces on Si(001), and has no native oxide, interlayer, hydrogen or fixed charge. The insulator has just enough extra anions to take the electrons of the faces' cut bonds. The insulator was melted and quenched between the faces by the learned potential PET-MAD, with every mass set to 25 u, under restraints that keep the channel whole, its back bonds free of anions, the anions apart and the film unpolarised. Then r²SCAN relaxed it for up to about eight steps at one k-point, with the channel's inner planes held, and lined up the two sides by the potentials at their atoms. The insulator's edges are medians over 6 cells of the glass alone, which PET-MAD quenched and r²SCAN relaxed. They are from PBE0 with 1/ε∞ of exact exchange, in one snapshot of PET-MAD's zero-point and 300 K vibrations. The channel's edges are HSE06's at r²SCAN's lattice, with the valence edge raised as spin–orbit coupling raises r²SCAN's. The code is our DFT code, but for the channel's lattice and spin–orbit shift and the glass's ε∞, which are VASP's.", "check_against_measurements": {"summary": "This method failed its check, against internal photoemission from one group on 12 channels and photoemission from seven groups on silicon. Between channels, a change in the insulator's conduction edge over the channel's valence edge was 0.68 eV off (root mean square), where 0.5 was allowed and predicting no change gives 0.70. A change of insulator was 0.69 eV off for electrons, against 0.64, and 0.87 for holes, against 0.92. Without silica, both were about twice as far off as predicting no change. Against internal photoemission, the conduction edges of insulators other than silica lay 0.5 eV too low on silicon, on average, and 0.5 eV too high on germanium. Barriers for holes were 0.7 eV too high on average, and Al₂O₃'s and HfO₂'s on silicon 0.9 to 2.3 eV too high. Nine of the alloy channels weren't compared, SiGe among them. The channel's gap, which the barrier for electrons subtracts, is unchecked, as are the density, the permittivity and the bonds.", "properties": {}}, "caveats": ["The potential feels no long-range field, and it sets where the ions near the interface end up, and so the interface's dipole. Melting eight pairs again in r²SCAN moved their mean barriers by up to 0.7 eV, and the standard errors leave that out.", "A stack has a gap if r²SCAN gives it over 0.3 eV at its one k-point. The others are averaged in, and the mean is unsound if they are the majority.", "By our own rule, a cell is partly crystallised if its cations' strongest Bragg peak is over half a perfect crystal's. Glassy ones have 0.15 to 0.4 of it, and some lie between.", "The hybrid's gaps of these glasses can miss those of real films by about 2 eV either way. Silica's is 9.9 eV against a measured 8.9 (Afanas'ev and Stesmans, 2000)."], "against_photoemission": "This very pair wasn't compared. In the check's HfO₂ on Si, the insulator's conduction edge over the channel's valence edge is 0.65 eV below the median of 3 series of measurements (whose values span 0.1 eV), and the barrier for holes is 1.12 eV above the median of 6 series of measurements (whose values span 0.6 eV). In the check's Hf₀.₇Si₀.₃O₂ on Si, the insulator's conduction edge over the channel's valence edge is 0.37 eV below the median of 2 series of measurements (whose values span 0.5 eV), and the barrier for holes is 1.20 eV above the median of 2 series of measurements (whose values span 0.6 eV). In the check's Hf₀.₉Si₀.₁O₂ on Si, the insulator's conduction edge over the channel's valence edge is 0.25 eV below one group's measured value, and the barrier for holes is 0.63 eV above one group's measured value. Nitrogen moves the valence edge, and this design may miss by another amount.", "this_stack": {"electron_barrier_ev": 1.156, "hole_barrier_ev": 1.588, "r2scan_gap_at_one_k_point_ev": 0.498}, "mean_of_all_stacks": {"electron_barrier_ev": 0.796, "hole_barrier_ev": 1.948, "percent_with_a_gap": 60.0}, "partly_crystallised": false, "strongest_bragg_peak_of_the_cations": 0.309, "mean_atom_of_the_channel_faces": {"bonds_to_insulator_anions": 2.0, "bonds_to_insulator_cations": 0.062, "bonds_along_the_face": 0.0, "share_with_under_four_bonds": 0.0}, "largest_force_left_ev_angstrom": 0.183, "quench_ps": 14.1, "structure_from_learned_potential": {"lattice_angstrom": [[10.88, 0.0, 0.0], [0.0, 10.88, 0.0], [0.0, 0.0, 30.993]], "sites_fractional": [["Si", 0.0134, 0.0185, 0.4466], ["Si", 0.2232, 0.2271, 0.4416], ["Si", 0.0145, 0.5274, 0.4428], ["Si", 0.2336, 0.7265, 0.4384], ["Si", 0.5319, 0.027, 0.4437], ["Si", 0.7303, 0.2355, 0.434], ["Si", 0.5137, 0.5209, 0.4426], ["Si", 0.7213, 0.7294, 0.4427], ["Si", 0.1193, 0.3759, 0.3987], ["Si", 0.377, 0.1251, 0.3991], ["Si", 0.1199, 0.8758, 0.3991], ["Si", 0.3756, 0.6226, 0.3947], ["Si", 0.6182, 0.3796, 0.3945], ["Si", 0.8771, 0.1202, 0.3963], ["Si", 0.6237, 0.8765, 0.397], ["Si", 0.8684, 0.6266, 0.3974], ["Si", 0.9991, 0.25, 0.3525], ["Si", 0.2498, 0.9991, 0.354], ["Si", 0.9969, 0.7512, 0.353], ["Si", 0.2482, 0.4958, 0.3523], ["Si", 0.4954, 0.25, 0.352], ["Si", 0.7509, 0.9973, 0.352], ["Si", 0.4994, 0.7523, 0.3518], ["Si", 0.75, 0.5, 0.3516], ["Si", 0.125, 0.125, 0.3072], ["Si", 0.375, 0.375, 0.3072], ["Si", 0.125, 0.625, 0.3072], ["Si", 0.375, 0.875, 0.3072], ["Si", 0.625, 0.125, 0.3072], ["Si", 0.875, 0.375, 0.3072], ["Si", 0.625, 0.625, 0.3072], ["Si", 0.875, 0.875, 0.3072], ["Si", 0.0, 0.0, 0.2633], ["Si", 0.25, 0.25, 0.2633], ["Si", 0.0, 0.5, 0.2633], ["Si", 0.25, 0.75, 0.2633], ["Si", 0.5, 0.0, 0.2633], ["Si", 0.75, 0.25, 0.2633], ["Si", 0.5, 0.5, 0.2633], ["Si", 0.75, 0.75, 0.2633], ["Si", 0.125, 0.375, 0.2194], ["Si", 0.375, 0.125, 0.2194], ["Si", 0.125, 0.875, 0.2194], ["Si", 0.375, 0.625, 0.2194], ["Si", 0.625, 0.375, 0.2194], ["Si", 0.875, 0.125, 0.2194], ["Si", 0.625, 0.875, 0.2194], ["Si", 0.875, 0.625, 0.2194], ["Si", 0.0, 0.25, 0.1755], ["Si", 0.25, 0.0, 0.1755], ["Si", 0.0, 0.75, 0.1755], ["Si", 0.25, 0.5, 0.1755], ["Si", 0.5, 0.25, 0.1755], ["Si", 0.75, 0.0, 0.1755], ["Si", 0.5, 0.75, 0.1755], ["Si", 0.75, 0.5, 0.1755], ["Si", 0.125, 0.125, 0.1316], ["Si", 0.375, 0.375, 0.1316], ["Si", 0.125, 0.625, 0.1316], ["Si", 0.375, 0.875, 0.1316], ["Si", 0.625, 0.125, 0.1316], ["Si", 0.875, 0.375, 0.1316], ["Si", 0.625, 0.625, 0.1316], ["Si", 0.875, 0.875, 0.1316], ["Si", 0.9998, 0.9977, 0.088], ["Si", 0.2529, 0.2519, 0.0856], ["Si", 0.0038, 0.5028, 0.0885], ["Si", 0.2503, 0.7479, 0.0882], ["Si", 0.4976, 0.0012, 0.0885], ["Si", 0.7518, 0.2444, 0.0865], ["Si", 0.5024, 0.4973, 0.0859], ["Si", 0.7517, 0.7469, 0.0856], ["Si", 0.1349, 0.3901, 0.0433], ["Si", 0.3806, 0.1257, 0.0414], ["Si", 0.1237, 0.873, 0.045], ["Si", 0.375, 0.625, 0.0438], ["Si", 0.6281, 0.37, 0.0412], ["Si", 0.8749, 0.1121, 0.042], ["Si", 0.6167, 0.8727, 0.0449], ["Si", 0.8827, 0.6205, 0.0416], ["Si", 0.9954, 0.2666, 0.008], ["Si", 0.2658, 0.979, 0.0025], ["Si", 0.0193, 0.7389, 0.9972], ["Si", 0.2465, 0.5263, 0.9936], ["Si", 0.53, 0.2226, 0.9957], ["Si", 0.7204, 0.9992, 0.9973], ["Si", 0.4738, 0.7697, 0.9998], ["Si", 0.785, 0.4647, 0.0001], ["Hf", 0.4049, 0.6273, 0.9005], ["O", 0.3737, 0.6317, 0.7684], ["N", 0.029, 0.2827, 0.6358], ["O", 0.0236, 0.6301, 0.8555], ["O", 0.1271, 0.6263, 0.4502], ["Zn", 0.6653, 0.6422, 0.9301], ["N", 0.6687, 0.5625, 0.8102], ["O", 0.4542, 0.4464, 0.5901], ["N", 0.3442, 0.5017, 0.8537], ["O", 0.2556, 0.2159, 0.5741], ["Zn", 0.301, 0.9197, 0.9123], ["Hf", 0.0154, 0.4344, 0.8679], ["Hf", 0.8991, 0.1983, 0.5944], ["O", 0.1888, 0.5105, 0.7408], ["O", 0.3231, 0.26, 0.8024], ["N", 0.1248, 0.1194, 0.4602], ["O", 0.6643, 0.3079, 0.7998], ["O", 0.4806, 0.7479, 0.8552], ["Hf", 0.2872, 0.6568, 0.7109], ["N", 0.0388, 0.057, 0.5882], ["Hf", 0.0899, 0.1232, 0.915], ["N", 0.0709, 0.016, 0.6886], ["O", 0.4679, 0.9677, 0.58], ["O", 0.9774, 0.5315, 0.5929], ["O", 0.513, 0.7115, 0.9529], ["O", 0.6159, 0.6256, 0.4568], ["O", 0.7153, 0.854, 0.5733], ["Hf", 0.2905, 0.0962, 0.8363], ["O", 0.9669, 0.9861, 0.4962], ["O", 0.451, 0.4648, 0.4863], ["Hf", 0.6459, 0.0001, 0.6039], ["Zn", 0.5879, 0.3334, 0.6029], ["O", 0.1172, 0.405, 0.815], ["O", 0.2042, 0.5338, 0.653], ["Zn", 0.087, 0.8971, 0.5686], ["N", 0.9837, 0.7804, 0.9448], ["Zn", 0.1422, 0.8882, 0.7267], ["N", 0.6417, 0.1222, 0.9727], ["O", 0.0066, 0.2639, 0.5431], ["O", 0.4696, 0.2619, 0.948], ["N", 0.9101, 0.0637, 0.9168], ["Hf", 0.0918, 0.3883, 0.6885], ["O", 0.1155, 0.7248, 0.6989], ["N", 0.9003, 0.7751, 0.6548], ["O", 0.8904, 0.8468, 0.7377], ["Zn", 0.8069, 0.9298, 0.518], ["Hf", 0.1482, 0.1191, 0.6375], ["Zn", 0.9985, 0.6108, 0.5339], ["Hf", 0.6627, 0.4064, 0.8581], ["N", 0.8724, 0.1275, 0.8019], ["O", 0.2601, 0.2767, 0.4909], ["O", 0.0088, 0.2495, 0.8699], ["Hf", 0.1024, 0.6641, 0.9145], ["O", 0.0761, 0.2259, 0.9672], ["Hf", 0.3956, 0.8566, 0.6348], ["O", 0.6294, 0.8851, 0.7812], ["O", 0.1618, 0.9919, 0.8717], ["Hf", 0.4977, 0.2293, 0.7821], ["N", 0.7524, 0.3309, 0.5776], ["O", 0.7798, 0.3132, 0.4763], ["Hf", 0.5318, 0.9187, 0.8421], ["N", 0.7724, 0.053, 0.7235], ["Hf", 0.8919, 0.9605, 0.6799], ["N", 0.1483, 0.0795, 0.7913], ["Zn", 0.0645, 0.9182, 0.8191], ["Zn", 0.5781, 0.6423, 0.6784], ["N", 0.4218, 0.6592, 0.6623], ["Hf", 0.8581, 0.881, 0.907], ["O", 0.5013, 0.2463, 0.5394], ["O", 0.2469, 0.2252, 0.8875], ["O", 0.6737, 0.0122, 0.8686], ["O", 0.9152, 0.6161, 0.7744], ["O", 1.0, 0.7505, 0.5704], ["Hf", 0.3407, 0.5858, 0.6045], ["O", 0.206, 0.0163, 0.9561], ["Zn", 0.1379, 0.1372, 0.7298], ["Hf", 0.0365, 0.2248, 0.8011], ["O", 0.3524, 0.8553, 0.7105], ["O", 0.2627, 0.749, 0.9066], ["N", 0.5407, 0.1811, 0.6325], ["Hf", 0.3646, 0.3604, 0.9002], ["Zn", 0.0867, 0.3878, 0.5835], ["O", 0.7264, 0.3232, 0.7129], ["Hf", 0.3807, 0.8637, 0.5275], ["O", 0.5556, 0.503, 0.8983], ["N", 0.7919, 0.0803, 0.6379], ["Zn", 0.7918, 0.503, 0.5835], ["N", 0.431, 0.0209, 0.7972], ["Hf", 0.6496, 0.4518, 0.7549], ["O", 0.3103, 0.0234, 0.6414], ["Hf", 0.6701, 0.1679, 0.6846], ["Zn", 0.0891, 0.6436, 0.7812], ["Zn", 0.4016, 0.1825, 0.6751], ["O", 0.4819, 0.9555, 0.4864], ["O", 0.965, 0.5035, 0.4908], ["O", 0.1394, 0.6406, 0.9849], ["N", 0.4729, 0.4021, 0.7561], ["Zn", 0.854, 0.2106, 0.7426], ["O", 0.7065, 0.6008, 0.7121], ["Zn", 0.8123, 0.1948, 0.9476], ["Hf", 0.6791, 0.2332, 0.5216], ["O", 0.2304, 0.4852, 0.5608], ["Hf", 0.0612, 0.6666, 0.6348], ["O", 0.222, 0.7578, 0.6168], ["O", 0.5043, 0.2684, 0.8624], ["O", 0.7781, 0.7873, 0.4854], ["O", 0.7565, 0.5197, 0.9544], ["Hf", 0.8085, 0.9543, 0.7828], ["N", 0.4292, 0.0171, 0.8866], ["O", 0.0695, 0.4865, 0.9236], ["O", 0.7473, 0.0836, 0.5499], ["N", 0.6343, 0.1345, 0.4606], ["O", 0.2978, 0.761, 0.4837], ["Hf", 0.8815, 0.6692, 0.7118], ["O", 0.748, 0.9001, 0.9594], ["N", 0.4378, 0.7294, 0.5741], ["Zn", 0.8373, 0.1344, 0.862], ["O", 0.7254, 0.2556, 0.8944], ["O", 0.8714, 0.3391, 0.9865], ["N", 0.5105, 0.1317, 0.7238], ["Hf", 0.4928, 0.9523, 0.739], ["Hf", 0.3028, 0.4496, 0.7909], ["O", 0.7492, 0.7305, 0.8871], ["O", 0.5654, 0.9105, 0.6588], ["O", 0.2318, 0.9637, 0.5386], ["Hf", 0.1313, 0.1353, 0.5294], ["Hf", 0.8348, 0.6592, 0.8336], ["N", 0.3177, 0.499, 0.9457], ["O", 0.2385, 0.2443, 0.6862], ["Zn", 0.41, 0.1368, 0.5876], ["O", 0.9721, 0.534, 0.6822], ["O", 0.8383, 0.4745, 0.8605], ["Hf", 0.5683, 0.1356, 0.9052], ["Zn", 0.611, 0.6835, 0.5727], ["O", 0.1531, 0.8045, 0.7819], ["N", 0.0184, 0.2838, 0.7382], ["Zn", 0.8263, 0.7386, 0.5991], ["Hf", 0.3634, 0.3734, 0.5332], ["O", 0.3705, 0.8761, 0.9866], ["Zn", 0.5074, 0.6327, 0.8077], ["N", 0.8934, 0.857, 0.8357]]}, "structure_after_r2scan": {"lattice_angstrom": [[10.88, 0.0, 0.0], [0.0, 10.88, 0.0], [0.0, 0.0, 30.993]], "sites_fractional": [["Si", 0.0125, 0.0224, 0.4452], ["Si", 0.2259, 0.227, 0.4422], ["Si", 0.0188, 0.5272, 0.4419], ["Si", 0.2374, 0.7282, 0.4389], ["Si", 0.5302, 0.0283, 0.4451], ["Si", 0.727, 0.2386, 0.4338], ["Si", 0.5171, 0.5242, 0.4394], ["Si", 0.7328, 0.723, 0.441], ["Si", 0.1233, 0.3753, 0.3978], ["Si", 0.3769, 0.1244, 0.3983], ["Si", 0.1212, 0.8772, 0.3992], ["Si", 0.3769, 0.6266, 0.3934], ["Si", 0.6173, 0.3801, 0.3925], ["Si", 0.8759, 0.1238, 0.3958], ["Si", 0.6275, 0.8774, 0.3981], ["Si", 0.874, 0.6227, 0.394], ["Si", 0.0002, 0.2508, 0.3525], ["Si", 0.2495, 0.9994, 0.3539], ["Si", 0.0003, 0.7526, 0.3526], ["Si", 0.2496, 0.4975, 0.3522], ["Si", 0.4949, 0.2487, 0.3516], ["Si", 0.7512, 0.9984, 0.3523], ["Si", 0.5029, 0.7548, 0.352], ["Si", 0.75, 0.4992, 0.3506], ["Si", 0.125, 0.125, 0.3072], ["Si", 0.375, 0.375, 0.3072], ["Si", 0.125, 0.625, 0.3072], ["Si", 0.375, 0.875, 0.3072], ["Si", 0.625, 0.125, 0.3072], ["Si", 0.875, 0.375, 0.3072], ["Si", 0.625, 0.625, 0.3072], ["Si", 0.875, 0.875, 0.3072], ["Si", 0.0, 0.0, 0.2633], ["Si", 0.25, 0.25, 0.2633], ["Si", 0.0, 0.5, 0.2633], ["Si", 0.25, 0.75, 0.2633], ["Si", 0.5, 0.0, 0.2633], ["Si", 0.75, 0.25, 0.2633], ["Si", 0.5, 0.5, 0.2633], ["Si", 0.75, 0.75, 0.2633], ["Si", 0.125, 0.375, 0.2194], ["Si", 0.375, 0.125, 0.2194], ["Si", 0.125, 0.875, 0.2194], ["Si", 0.375, 0.625, 0.2194], ["Si", 0.625, 0.375, 0.2194], ["Si", 0.875, 0.125, 0.2194], ["Si", 0.625, 0.875, 0.2194], ["Si", 0.875, 0.625, 0.2194], ["Si", 0.0, 0.25, 0.1755], ["Si", 0.25, 0.0, 0.1755], ["Si", 0.0, 0.75, 0.1755], ["Si", 0.25, 0.5, 0.1755], ["Si", 0.5, 0.25, 0.1755], ["Si", 0.75, 0.0, 0.1755], ["Si", 0.5, 0.75, 0.1755], ["Si", 0.75, 0.5, 0.1755], ["Si", 0.125, 0.125, 0.1316], ["Si", 0.375, 0.375, 0.1316], ["Si", 0.125, 0.625, 0.1316], ["Si", 0.375, 0.875, 0.1316], ["Si", 0.625, 0.125, 0.1316], ["Si", 0.875, 0.375, 0.1316], ["Si", 0.625, 0.625, 0.1316], ["Si", 0.875, 0.875, 0.1316], ["Si", 0.9998, 0.9981, 0.088], ["Si", 0.2523, 0.2523, 0.0861], ["Si", 0.0034, 0.503, 0.0883], ["Si", 0.2493, 0.7489, 0.0884], ["Si", 0.4969, 0.001, 0.0888], ["Si", 0.7513, 0.2456, 0.0865], ["Si", 0.5022, 0.4981, 0.0862], ["Si", 0.7517, 0.7467, 0.0859], ["Si", 0.1356, 0.3901, 0.0434], ["Si", 0.3792, 0.126, 0.0418], ["Si", 0.1223, 0.8729, 0.0445], ["Si", 0.3749, 0.6263, 0.0443], ["Si", 0.6279, 0.3723, 0.0411], ["Si", 0.8753, 0.114, 0.0421], ["Si", 0.6173, 0.8732, 0.0455], ["Si", 0.8819, 0.6217, 0.0413], ["Si", 0.9966, 0.2675, 0.0076], ["Si", 0.2659, 0.9788, 0.0028], ["Si", 0.0191, 0.7376, 0.9964], ["Si", 0.2459, 0.5286, 0.9945], ["Si", 0.5301, 0.2231, 0.9972], ["Si", 0.7215, 0.0015, 0.9989], ["Si", 0.4741, 0.7716, 0.0006], ["Si", 0.7852, 0.4663, 0.9996], ["Hf", 0.4038, 0.6282, 0.9016], ["O", 0.3829, 0.6397, 0.7751], ["N", 0.0131, 0.281, 0.633], ["O", 0.0292, 0.6259, 0.8531], ["O", 0.1303, 0.6267, 0.4477], ["Zn", 0.6646, 0.6446, 0.9299], ["N", 0.6729, 0.5617, 0.8122], ["O", 0.4539, 0.4751, 0.5861], ["N", 0.3367, 0.5023, 0.8561], ["O", 0.2363, 0.1992, 0.5761], ["Zn", 0.3036, 0.92, 0.9123], ["Hf", 0.0168, 0.4289, 0.8669], ["Hf", 0.8867, 0.1975, 0.5915], ["O", 0.1912, 0.537, 0.7448], ["O", 0.3231, 0.2655, 0.8028], ["N", 0.1251, 0.121, 0.4582], ["O", 0.6624, 0.3092, 0.8011], ["O", 0.4792, 0.7521, 0.8582], ["Hf", 0.2808, 0.7051, 0.7261], ["N", 0.0235, 0.0499, 0.5862], ["Hf", 0.0934, 0.1218, 0.9145], ["N", 0.0397, 0.0199, 0.6856], ["O", 0.4594, 0.9803, 0.579], ["O", 0.9573, 0.5412, 0.5876], ["O", 0.5144, 0.7142, 0.9538], ["O", 0.6224, 0.625, 0.4529], ["O", 0.7109, 0.8671, 0.568], ["Hf", 0.2987, 0.1002, 0.8361], ["O", 0.9628, 0.9938, 0.4941], ["O", 0.4551, 0.4734, 0.4836], ["Hf", 0.6399, 0.0088, 0.5969], ["Zn", 0.5735, 0.3454, 0.6025], ["O", 0.1133, 0.4042, 0.8123], ["O", 0.1687, 0.5141, 0.6441], ["Zn", 0.0867, 0.8805, 0.5748], ["N", 0.9835, 0.7765, 0.9437], ["Zn", 0.0823, 0.8814, 0.7226], ["N", 0.6413, 0.1232, 0.9745], ["O", 0.9972, 0.2603, 0.5409], ["O", 0.4671, 0.2626, 0.9501], ["N", 0.9134, 0.0645, 0.9163], ["Hf", 0.0763, 0.3798, 0.6838], ["O", 0.1257, 0.7348, 0.6893], ["N", 0.8763, 0.7702, 0.6541], ["O", 0.8923, 0.8459, 0.7356], ["Zn", 0.8414, 0.8946, 0.5235], ["Hf", 0.136, 0.1147, 0.6346], ["Zn", 0.9564, 0.6323, 0.5274], ["Hf", 0.6629, 0.4073, 0.8596], ["N", 0.8724, 0.1228, 0.8007], ["O", 0.2673, 0.2798, 0.4896], ["O", 0.009, 0.245, 0.8674], ["Hf", 0.1036, 0.661, 0.9136], ["O", 0.0756, 0.2259, 0.9664], ["Hf", 0.4073, 0.8624, 0.64], ["O", 0.6432, 0.8751, 0.7894], ["O", 0.1682, 0.9924, 0.8702], ["Hf", 0.4952, 0.2341, 0.7821], ["N", 0.7407, 0.3409, 0.5769], ["O", 0.7742, 0.3214, 0.4745], ["Hf", 0.5416, 0.9202, 0.8467], ["N", 0.7341, 0.0362, 0.7234], ["Hf", 0.8633, 0.959, 0.6767], ["N", 0.1547, 0.0778, 0.7894], ["Zn", 0.0766, 0.9195, 0.8174], ["Zn", 0.5323, 0.6308, 0.686], ["N", 0.3804, 0.6673, 0.666], ["Hf", 0.8566, 0.884, 0.9077], ["O", 0.4941, 0.2577, 0.5404], ["O", 0.2455, 0.2264, 0.887], ["O", 0.6798, 0.0084, 0.8764], ["O", 0.902, 0.6225, 0.7731], ["O", 0.9476, 0.776, 0.5599], ["Hf", 0.3106, 0.5928, 0.6054], ["O", 0.2059, 0.0159, 0.9562], ["Zn", 0.1277, 0.1275, 0.7271], ["Hf", 0.0389, 0.2232, 0.7985], ["O", 0.3969, 0.8651, 0.7158], ["O", 0.2609, 0.7497, 0.9066], ["N", 0.5232, 0.1965, 0.6325], ["Hf", 0.3609, 0.3621, 0.9016], ["Zn", 0.0695, 0.3953, 0.5787], ["O", 0.7221, 0.3214, 0.7138], ["Hf", 0.3742, 0.8685, 0.5297], ["O", 0.556, 0.508, 0.8984], ["N", 0.7774, 0.0884, 0.6371], ["Zn", 0.7774, 0.5095, 0.5839], ["N", 0.4579, 0.0365, 0.8005], ["Hf", 0.6486, 0.4532, 0.7569], ["O", 0.2945, 0.0097, 0.6445], ["Hf", 0.6552, 0.1756, 0.6822], ["Zn", 0.0773, 0.6316, 0.7835], ["Zn", 0.3864, 0.1832, 0.676], ["O", 0.477, 0.958, 0.4871], ["O", 0.9654, 0.5047, 0.4891], ["O", 0.1376, 0.6393, 0.9842], ["N", 0.4726, 0.4116, 0.7571], ["Zn", 0.8401, 0.2052, 0.7439], ["O", 0.6795, 0.601, 0.7117], ["Zn", 0.8157, 0.1935, 0.9475], ["Hf", 0.6723, 0.2489, 0.5216], ["O", 0.2242, 0.4771, 0.5585], ["Hf", 0.0392, 0.6555, 0.6355], ["O", 0.1762, 0.7336, 0.6009], ["O", 0.5038, 0.2747, 0.865], ["O", 0.8051, 0.7628, 0.4832], ["O", 0.757, 0.5208, 0.9535], ["Hf", 0.8165, 0.9477, 0.7841], ["N", 0.4304, 0.0223, 0.8877], ["O", 0.073, 0.4827, 0.9218], ["O", 0.7409, 0.1034, 0.5495], ["N", 0.6266, 0.1421, 0.4589], ["O", 0.304, 0.7593, 0.4837], ["Hf", 0.8539, 0.6659, 0.7111], ["O", 0.755, 0.9019, 0.962], ["N", 0.4233, 0.7407, 0.5799], ["Zn", 0.8388, 0.1339, 0.8615], ["O", 0.7281, 0.2555, 0.8947], ["O", 0.8732, 0.3419, 0.9866], ["N", 0.5005, 0.1443, 0.723], ["Hf", 0.5306, 0.9684, 0.742], ["Hf", 0.3047, 0.4594, 0.7916], ["O", 0.7456, 0.7367, 0.8859], ["O", 0.5761, 0.9142, 0.6529], ["O", 0.2192, 0.9561, 0.5375], ["Hf", 0.1175, 0.1252, 0.5296], ["Hf", 0.8359, 0.6574, 0.8351], ["N", 0.3184, 0.5013, 0.9472], ["O", 0.2208, 0.2418, 0.6829], ["Zn", 0.4006, 0.1484, 0.5877], ["O", 0.9548, 0.5354, 0.6849], ["O", 0.8409, 0.4742, 0.8616], ["Hf", 0.5684, 0.1409, 0.9074], ["Zn", 0.5796, 0.6551, 0.5795], ["O", 0.1542, 0.7967, 0.773], ["N", 0.008, 0.277, 0.7361], ["Zn", 0.7935, 0.7377, 0.5993], ["Hf", 0.3632, 0.3879, 0.5299], ["O", 0.3709, 0.8769, 0.9867], ["Zn", 0.5211, 0.645, 0.8105], ["N", 0.9046, 0.8551, 0.8354]]}, "definitions": "The barrier for holes is the channel's valence edge less the insulator's, and that for electrons is the insulator's conduction edge less the channel's. By our own rule, the glass's valence edge passes over one filled level for every 20 anions, which in oxides usually puts it 0.2 to 0.7 eV under the highest, and with nitrogen can put it further. Its conduction edge passes over up to as many empty levels that are spread over fewer than ten atoms.", "run_times": ["r²SCAN and HSE06 on the channel's crystal in our DFT code (8 atoms): 26 s on 16 vCPUs (Intel Xeon).", "melt, quench and vibrations of the glass with PET-MAD, 6 runs (115 atoms): 2,425 to 2,630 s each on 4 vCPUs (AMD EPYC).", "r²SCAN relaxation of the glass in our DFT code, 6 runs (115 atoms): 299 to 652 s each on 16 vCPUs (AMD EPYC, Intel Xeon).", "levels of the glass in our DFT code, once with HSE06 and twice with dielectric-dependent PBE0, 6 runs (115 atoms): 598 to 2,088 s each on 16 vCPUs (AMD EPYC, Intel Xeon).", "melt and quench of the insulator on the channel with PET-MAD, 10 runs (229 atoms): 528 to 1,390 s each on 16 vCPUs (AMD EPYC, Intel Xeon).", "r²SCAN relaxation of the stack in our DFT code, 10 runs (229 atoms): 184 to 527 s each on 16 vCPUs (AMD EPYC, Intel Xeon)."]}